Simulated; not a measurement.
{"material": "amorphous Al₄₄Hf₂₈La₂₂Zr₆ oxynitride with 43% N", "family": "amorphous high-κ oxides", "design": {"base": "Al", "second": "La", "second_percent": 22, "third": "Zr", "third_percent": 6, "fourth": "Hf", "fourth_percent": 28, "nitrogen": 43}, "nominal_atomic_percent": {"Al": 18.53, "Hf": 11.79, "La": 9.27, "N": 24.89, "O": 32.99, "Zr": 2.53}, "method": "The learned potential PET-MAD-S 1.6 cooled 6 melts of about 100 atoms (starting temperature 4300 to 4500 K) at 95 to 99 K/ps, with its pressure corrected to DFT's, to 45% of their starting temperature, and then to 300 K in a few ps. r²SCAN+rVV10 then relaxed each glass's atoms and volume at 0 K. Springs kept the hot anions from pairing. So fast a quench leaves more disorder than a real glass has, and the composition may really crystallise or unmix. VASP then calculated the cells in r²SCAN+rVV10 at one k-point, without spin. A cell counts as relaxed if no force is over 0.15 eV/Å. A learned potential proposes how the ions follow a strain or a field, and directions in which it slides are pinned. That can leave one cell's modulus a fifth too high. The moduli are Voigt's averages, an upper bound. Neighbours are counted within 1.32 times the cation's usual distance to its three nearest anions, and their means are over the cations. The mean bond length averages each kind of bond's median. The formation energy is from the elements' crystals and molecules, whose runs had their own cutoff and k-meshes, with no correction. The electrons' responses are plain r²SCAN's. The spectrum is of independent electrons on a finer mesh, with the empty bands raised by HSE06's shift. Tauc's line is fitted where α is 30,000 to 200,000 per cm, and no gap is given where it ends well below the cells' lowest transitions. The index is at 633 nm, from ε∞ in a finite field, with that spectrum's dispersion.", "check_against_measurements": {"summary": "Against measurements on dense films and bulk glasses of oxides and oxynitrides, this method's mean error, and its root-mean-square error in a change, were: density 1% low and 5% (45 cases); Young's modulus 18% low and 21% (29 cases); index 1% high and 3% (34 cases); dielectric constant κ 3% low and 37% (76 cases); Tauc gap 13% low and 23% (31 cases, and 1 with no value). Over amorphous materials of all sorts, they were 1% high and 2% for 50 bond lengths, and 1% high and 13% for 53 coordination numbers. No formation energy or thermal conductivity was compared.", "properties": {"density": {"bar": "met", "least_change_taken_as_resolved": "12%"}, "Young's modulus": {"bar": "missed, with an error in a change of 21% (23% among films), against a bar of 11% and 64% for predicting no change", "least_change_taken_as_resolved": "26%"}, "refractive index": {"bar": "missed, with an error in a change of 4.1% among films, against a bar of 3.5% and 19% for predicting no change", "least_change_taken_as_resolved": "7%"}, "dielectric constant κ": {"bar": "missed, with an error in a change of 37% (45% among films), against a bar of 15% and 90% for predicting no change", "least_change_taken_as_resolved": "57%"}, "Tauc gap": {"bar": "missed, with an error in a change of 23%, against a bar of 9% and 39% for predicting no change", "least_change_taken_as_resolved": "26%"}, "mean bond length": {"bar": "missed, with an error in a change of 2.7% among films, against a bar of 2% and 22% for predicting no change", "least_change_taken_as_resolved": "4%"}, "mean coordination number": {"bar": "missed, with an error in a change of 13% (15% among films), against a bar of 10% and 69% for predicting no change", "least_change_taken_as_resolved": "17%"}}}, "density_g_per_cm3": {"mean": 6.078, "standard_error": 0.058, "cells": 6}, "youngs_modulus_gpa": {"mean": 129.138, "standard_error": 4.373, "cells": 6}, "refractive_index": {"mean": 2.186, "standard_error": 0.01, "cells": 4}, "static_dielectric_constant": {"mean": 18.038, "standard_error": 1.115, "cells": 4}, "tauc_gap_ev": {"mean": 3.573, "standard_error": 0.076, "cells": 4}, "mean_coordination": {"mean": 5.165, "standard_error": 0.028, "cells": 6}, "mean_bond_length_angstrom": {"mean": 2.143, "standard_error": 0.01, "cells": 6}, "formation_energy_ev_per_atom": {"mean": -2.608, "standard_error": 0.007, "cells": 6}, "reuss_lower_bound_on_youngs_modulus_gpa": 119.822, "neighbours": {"Al": {"N": {"number": 1.982, "median_distance_angstrom": 1.863}, "O": {"number": 2.143, "median_distance_angstrom": 1.793}}, "Hf": {"N": {"number": 2.887, "median_distance_angstrom": 2.106}, "O": {"number": 2.479, "median_distance_angstrom": 2.115}}, "La": {"N": {"number": 2.393, "median_distance_angstrom": 2.601}, "O": {"number": 4.5, "median_distance_angstrom": 2.531}}, "N": {"Al": {"number": 1.48, "median_distance_angstrom": 1.863}, "Hf": {"number": 1.367, "median_distance_angstrom": 2.106}, "La": {"number": 0.893, "median_distance_angstrom": 2.601}, "Zr": {"number": 0.307, "median_distance_angstrom": 2.115}}, "O": {"Al": {"number": 1.206, "median_distance_angstrom": 1.793}, "Hf": {"number": 0.884, "median_distance_angstrom": 2.115}, "La": {"number": 1.266, "median_distance_angstrom": 2.531}, "Zr": {"number": 0.186, "median_distance_angstrom": 2.182}}, "Zr": {"N": {"number": 3.067, "median_distance_angstrom": 2.115}, "O": {"number": 2.467, "median_distance_angstrom": 2.182}}}, "spectrum": {"note": "Near and below the gap it includes the defect states that so fast a quench leaves.", "photon_energy_ev": [2.6, 3.1, 3.6, 4.1, 4.6, 5.1, 5.6, 6.1, 6.6], "epsilon_2": [0.0, 0.0, 0.053, 0.41, 1.141, 2.152, 3.092, 3.889, 4.442]}, "notes_on_the_results": {"remarks": ["HSE06's highest filled and lowest empty levels at Γ, which may be a defect's, lie 3.22, 3.32, 3.52, 3.31 eV apart in the cells. It puts the six levels on each side of the gap 0.86 eV further apart, on average, than r²SCAN does.", "Tauc's line is fitted to the cells' mean r²SCAN spectrum of independent electrons, raised by that much, where α is 30,000 to 200,000 cm⁻¹. α first reaches 10,000 cm⁻¹ at 3.80 eV and 100,000 cm⁻¹ at 4.60 eV.", "The cells' own indices are 2.159, 2.182, 2.202, 2.199, and those cells' mean density is 6.150 g/cm³."]}, "run_times": ["melt and quench on the learned potential PET-MAD-S 1.6 (with VASP's single points, to correct its pressure), 6 runs (97 to 102 atoms): 4,643 to 4,968 s each on 4 vCPUs (Intel Xeon).", "r²SCAN+rVV10 relaxation in VASP, 6 runs (97 to 102 atoms): 280 to 1,202 s each on 16 vCPUs (AMD EPYC, Intel Xeon).", "r²SCAN response to a field in VASP, 4 runs (100 to 102 atoms): 1,619 to 2,614 s each on 16 vCPUs (AMD EPYC, Intel Xeon).", "r²SCAN+rVV10 force constants in VASP, 4 runs (100 to 102 atoms): 665 to 1,990 s each on 16 vCPUs (AMD EPYC, Intel Xeon).", "r²SCAN+rVV10 elastic constants in VASP, 6 runs (97 to 102 atoms): 1,460 to 2,366 s each on 16 vCPUs (AMD EPYC, Intel Xeon).", "HSE06 levels in VASP, 4 runs (100 to 102 atoms): 276 to 429 s each on 16 vCPUs (AMD EPYC, Intel Xeon).", "r²SCAN optical spectrum in VASP, 4 runs (100 to 102 atoms): 751 to 1,118 s each on 16 vCPUs (AMD EPYC, Intel Xeon)."]}